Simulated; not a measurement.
{"formula": "La3Au4Al4", "space_group": "Immm", "property": "electric field gradients and quadrupole couplings", "method": {"name": "r²SCAN", "program": "dft", "known_error": "These runs use's own PAW data, which differ from the ground state's."}, "notes": ["The gradients are for atoms at rest. Vzz is the tensor's principal value of largest size. A coupling is the size of eQVzz/h, for the isotope's tabulated quadrupole moment Q (Stone, IAEA, INDC(NDS)-0833, 2021). A site's number counts its element's sites in the structure's order.", "Spin–orbit coupling is left out, which can move the gradients at and beside Au. In our tests it moved some heavy elements' by next to nothing, and Bi's in Bi₂Se₃ by over half."], "caution": "Some of these results are doubtful; see the notes after them.", "structure": {"cell": {"a": 4.287, "b": 4.406, "c": 26.813}, "sites": [["La", "2a", 0, 0, 0], ["La", "4j", 0.5, 0, 0.3499], ["Au", "4i", 0, 0, 0.4475], ["Au", "4j", 0.5, 0, 0.1963], ["Al", "4i", 0, 0, 0.2504], ["Al", "4j", 0.5, 0, 0.1005]], "relaxed_in": "r²SCAN", "starting_structure": "a calculated one from the Alexandria database"}, "values": {"sites": {"La1": {"Vzz_1e21_V_per_m2": 10.4, "asymmetry": 0.45, "isotope": "139La", "quadrupole_coupling_size_MHz": 52.0, "highest_NQR_line_MHz": 10.9}, "La2": {"Vzz_1e21_V_per_m2": 7.75, "asymmetry": 0.51, "isotope": "139La", "quadrupole_coupling_size_MHz": 38.6, "highest_NQR_line_MHz": 8.05}, "Au1": {"Vzz_1e21_V_per_m2": 40.9, "asymmetry": 0.18, "Vzz_axis": "along a", "isotope": "197Au", "quadrupole_coupling_size_MHz": 541, "highest_NQR_line_MHz": 272}, "Au2": {"Vzz_1e21_V_per_m2": -3.67, "asymmetry": 0.97, "Vzz_axis": "along a", "isotope": "197Au", "quadrupole_coupling_size_MHz": 48.6, "highest_NQR_line_MHz": 27.8}, "Al1": {"Vzz_1e21_V_per_m2": -0.83, "asymmetry": 0.71, "isotope": "27Al", "quadrupole_coupling_size_MHz": 2.94, "highest_NQR_line_MHz": 0.816}, "Al2": {"Vzz_1e21_V_per_m2": 2.46, "asymmetry": 0.04, "isotope": "27Al", "quadrupole_coupling_size_MHz": 8.73, "highest_NQR_line_MHz": 2.62}}}, "ground_state": {"method": "r²SCAN", "program": "dft", "energy_above_hull_meV_per_atom": 9, "magnetic_order": "none"}, "notes_on_the_results": {"notes": ["At Au2, a coarser mesh of k-points changes the gradient by 12%.", "By Löwdin's projections in the DFT code, Au1's d orbitals hold 9.59 electrons, and dxy + dx²−y² − (dxz + dyz)/2 − dz² is −0.04, with z along the axis of Vzz; Au2's d orbitals hold 9.51 electrons, and dxy + dx²−y² − (dxz + dyz)/2 − dz² is 0.00, with z along the axis of Vzz. These counts move charge from anions to cations, so they compare only between sites with like neighbours, and to about 0.03 electron. A positive imbalance makes Vzz more positive, but uneven p orbitals, which aren't counted, often outweigh it.", "The gradient at Au1 and Au2 is less sure than the known error says. Those of linear gold(I) were 11 to 38% too small, and those of square-planar gold(III) up to 1.9 mm/s off, most of all where the measured one is near zero.", "At La1, La2, Al1 and Al2, a coarser mesh of k-points may change the gradient by up to a quarter, or by 0.04 × 10²¹ V/m² where it is small.", "Where the asymmetry is near 1, Vzz's sign and axis say little."]}, "run_times": {"this_property": ["r²SCAN single point with electric field gradients (11 atoms, 768 k-points): 94 s on 4 vCPUs (Intel Xeon).", "r²SCAN single point with electric field gradients on a coarser k-mesh as a check (11 atoms, 400 k-points): 2.0 min on 4 vCPUs (Intel Xeon).", "r²SCAN single point (11 atoms, 400 k-points): 14 s on 16 vCPUs (AMD EPYC).", "Together these used 18 vCPU-minutes."]}}